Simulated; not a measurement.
{"formula": "CuGa2AsSe2", "space_group": "I-4m2", "property": "point defect", "of": {"defect": "Dy on Cu's site"}, "method": {"name": "HSE06 supercell at one k-point, with the atoms held where r²SCAN left them after a search in PBEsol, and corrected for its size, with the 4f electrons of Dy held in the core, as many as Dy³⁺ has", "program": "VASP 6.6.1, with our DFT code for the band gap and the permittivities, and pydefect 0.10.1 for the correction", "known_error": "This sort of defect wasn't checked systematically, but donors' levels deeper than 0.1 eV were 0.3 eV from measured ones on average, and anion vacancies' 0.5 eV; any level at which the 4f shell of Dy gains or loses an electron is missing, and so is any charge that needs one."}, "notes": ["A shallow level's depth isn't the hybrid's own, since the model takes its mass and permittivity from the study in r²SCAN.", "The remaining notes are on the crystal's structure and ground state.", "r²SCAN puts Cu's and Ag's filled d levels too high, so such a compound's gap is typically 0.6 to 1.1 eV too narrow, and can close."], "caution": "Some of these results are doubtful; see the notes after them.", "structure": {"cell": {"a": 3.963, "c": 16.921}, "sites": [["Cu", "2a", 0, 0, 0], ["Ga", "4e", 0, 0, 0.3337], ["As", "2c", 0, 0.5, 0.25], ["Se", "4f", 0, 0.5, 0.5803]], "relaxed_in": "r²SCAN", "starting_structure": "a calculated one, made by putting other elements into a structure from the Materials Project or the Crystallography Open Database and relaxing it with the learned potential PET-OMat"}, "values": {"host_band_gap_eV": 0.89, "stable_charges": [2, 1, 0], "further_charges_may_be_stable": true, "transition_levels": [{"charges": "+2/+1", "above_valence_band_eV": 0.85, "below_conduction_band_eV": 0.03, "kind": "shallow donor"}, {"charges": "+1/0", "above_valence_band_eV": 0.89, "below_conduction_band_eV": 0.0, "kind": "shallow donor"}]}, "ground_state": {"method": "r²SCAN", "program": "our DFT code", "energy_above_hull_meV_per_atom": 12, "magnetic_order": "none"}, "notes_on_the_results": {"notes": ["Charges from +2 to 0 were calculated, in a supercell of 54 atoms whose images lie 11.9 Å apart. There, at one mean-value k-point, away from Γ, VASP relaxed ten defect structures with PBEsol, and then, with r²SCAN, the best at each charge that the defect held. A relaxation stops, often at its first step in the second functional, once it is predicted to gain under 4 meV more in the first or 8 meV in the second, and that gain is counted. One that runs out of steps may have up to 50 meV left. The size correction (after Kumagai and Oba) uses a static permittivity of 11.2 to 12.2 by axis, from our DFT code's perturbation theory with r²SCAN. That functional gives this crystal a direct gap of only 0.19 eV, so the permittivity is a rough one, from a coarse k-mesh that avoids the points of high symmetry.", "VASP then ran HSE06 on three of the defect's structures and on the perfect cell, with the atoms held. Those are the states that were stable in r²SCAN or might become so, and the hybrid hasn't tested any other charge. The valence-band top is the perfect cell's highest level, moved by r²SCAN's step from its k-point to the true top, and the gap of 0.9 eV is HSE06's by our DFT code.", "As the Fermi level rises through the gap, the defect's charge goes from +2 to +1, then 0. (+2/+1) is shallow: no deeper state of its electron was found, and a hydrogen-like model with a calculated band mass of 0.086 free-electron masses binds it by roughly 0.034 eV. (+1/0) is shallow: no deeper state of its electron was found, and a hydrogen-like model with a calculated band mass of 0.086 free-electron masses binds it by under 0.01 eV. No negative state was found to be stable in the gap.", "Counting from the valence-band top, the study from r²SCAN's energies, in the same gap, has (+2/+1) shallow, about 0.034 eV from the conduction-band bottom by a hydrogen-like model; (+1/0) shallow, under 0.01 eV from the conduction-band bottom by a hydrogen-like model.", "At a charge of +2, it has 4 Se at 2.66 to 2.72 Å, where Cu had 4 Se at 2.40 Å, and lies 0.3 Å off the site.", "The 4f electrons of Dy are held in the core, so any band edge, level or trapping that they would bring is left out. No run was made at a negative charge, since the search stops where PBEsol shows no level of the defect's own for more electrons, so such a state isn't ruled out.", "With so narrow a gap in r²SCAN the bands are far from parabolic, so the band mass is rough, and so is a shallow level's depth. Only the nearest neighbours are listed, so longer bonds may be left out."]}, "run_times": {"this_property": ["Our DFT code, r²SCAN single point (6 atoms, 64 k-points): 6 s on 4 vCPUs (AMD EPYC).", "Our DFT code, HSE06 single point with band energies, 2 runs (6 atoms, 147 k-points): 45 s (bands at 1 k-point) and 72 s (bands at 3 k-points) on 16 vCPUs (AMD EPYC).", "Our DFT code, HSE06 single point (6 atoms, 147 k-points): 40 s on 16 vCPUs (AMD EPYC).", "Our DFT code, r²SCAN single point with band energies (6 atoms, 144 k-points, bands at 4 k-points): 8 s on 4 vCPUs (AMD EPYC).", "Our DFT code, r²SCAN DFPT permittivity and Born charges with their ground state (6 atoms, 64 k-points): 4.4 min on 4 vCPUs (AMD EPYC).", "Our DFT code, r²SCAN DFPT Γ-point phonons with their ground state (6 atoms, 64 k-points): 14 min on 4 vCPUs (AMD EPYC).", "pydefect, finite-size charge corrections, 14 runs: 2 to 3 s each on 4 vCPUs, summing to 32 s.", "Its runs, timed or not, include those on the perfect crystal, and the semilocal search for the defect's structures."]}}